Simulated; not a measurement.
{"property": "XPS core-level shifts at a defect", "host": "wurtzite BeO", "formula": "BeO", "space_group": "P6_3mc", "defect": "B on a site of Be next to B on a site of Be", "symbol": "B_Be–B_Be(0)", "charge": 0, "series": ["Core-level shifts of B in wurtzite BeO", "Core-level shifts of the host's atoms around a guest on a site of Be next to B on a site of Be in wurtzite BeO"], "method": "Every value is calculated by DFT, and not measured, in the plane-wave PAW program VASP 6.6.1. The cell has 224 sites, on a lattice from r²SCAN in our DFT code, with one mean-value k-point, a cutoff of 410 eV and the PAW files B_GW, Be_GW and O. The start is the lowest state of this charge in an earlier search of many sites, shapes and spins, in r²SCAN and HSE06. Its relaxation is in the meta-GGA r²SCAN, as a closed shell. That state's bonds, charges and core levels are used to choose at most three atoms, within 5.5 Å of the defect. On that structure, r²SCAN, the screened hybrid HSE06 and the GGA PBEsol give each one's binding energy as the difference of two total energies (ΔSCF), without and with a whole core hole. Its electron leaves the cell, the valence electrons relax, and the atoms and the other core electrons are held. The hole has no spin, and there is no spin–orbit coupling. Such an energy holds a constant of the PAW file, so only its shift is given, from a reference in the same supercell. Our own code aligns each cell with the perfect one by its far atoms' core levels, and takes out the potential of a charged defect's images, as Kumagai and Oba's point charges (Phys. Rev. B 89, 195205) in the crystal's calculated static permittivity. Bader charges are from critic2, with the smooth valence density summed in the whole density's basins, so they can differ from all-electron ones. The warm-ups start from neutral atoms' density, which in a charged cell draws a harmless warning from VASP's mixer (BRMIX).", "definitions": "A positive shift is to a higher binding energy. It's that between two peaks of one sample, with one Fermi level, in the limit of few defects. A defect that moves the Fermi level also moves all the peaks together, which isn't counted. A charged defect's own potential is counted, with no screening by free carriers or by a nearby defect of the other sign. The initial-state part is from the Kohn–Sham core level in the ground state, and the screening part is the rest, which is negative where the electrons screen the hole better than at the reference. The final state is the one that an SCF with a closed shell reached, and there are no satellites, widths or intensities. Few atoms lie beside a dilute defect, so a shift doesn't show that its peak could be seen. A small v is a vacancy.", "lab_check": "This method missed its lab check, whose mark was a mean miss of 25%. On 36 shifts of a host's atom with one or two known bonds changed, r²SCAN's mean miss was 0.63 eV, or 56% of the measured shifts' mean size (59% in HSE06 and 52% in PBEsol). Of the 34 that were measured at 0.3 eV or more, it gave 33 the right sign and 1 almost no shift, but it gave the smaller shift of Si–H in silicon the wrong sign. All are lines of O, C, Si, Ge or As, so no metal's line was checked, and none was measured at a lone defect in a bulk crystal. They are of the same bond at a surface, at an interface or in a film, where its strain, screening and charge differ. Our shift was too large in 13 of the 14 where our defect was charged (mostly O–H), and too small in 15 of the 22 where it was neutral. On 6 shifts between two forms of a guest, mostly in heavily doped or implanted samples, r²SCAN's mean miss was 2.55 eV (89%), with every sign right. Most of that miss is from two shifts in SiO₂ between forms of opposite charge, which it made about 2.5 times too large.", "known_error": "In our tests in r²SCAN, a cell about twice as large moved 35 shifts at 16 charged defects by a mean 0.02 eV (1.5% of their mean size) and at most 0.08, and 12 shifts at 6 neutral ones by a mean 0.04 eV (6%) and at most 0.15, at a deep defect in silicon. A cutoff of 600 eV with harder PAW files for the light elements moved 20 shifts by a mean 0.01 eV (0.7%). Like atoms' core levels in the perfect cells differ by up to 0.04 eV, and mostly by under 0.01, so a shift of under 0.1 eV means little. Searching 61 defects again, with three times the random moves, found a lower state at 7 of their 183 stable charges (4%).", "notes": ["In our test on one pair of gas molecules, the frozen core of this PAW file for B made the B 1s shift 7% larger than all-electron ΔSCF's in PySCF."], "lines": [{"line": "B 1s", "atom": "B1", "which": "the defect's own B", "neighbours_in_r²SCAN": "3 O at 1.51 to 1.69 Å and 1 B at 1.73 Å", "Bader_charge_in_r²SCAN_e": 1.52, "against": "the line of B_Be(+1) in the same crystal", "shift_eV": {"r²SCAN": -2.89, "HSE06": -2.83, "PBEsol": -2.71}, "agreement_between_methods": "The three methods agree on the sign. They span 0.18 eV, or 6% of their mean size.", "parts_in_r²SCAN_eV": {"initial_state": -2.35, "screening": -0.54}, "alignment_and_images_included_in_r²SCAN_eV": -0.49, "reference_sites_in_r²SCAN": [{"neighbours": "4 O at 1.51 Å", "Bader_charge_e": 2.37}]}, {"line": "B 1s", "atom": "B2", "which": "the defect's own B", "neighbours_in_r²SCAN": "3 O at 1.40 to 1.64 Å and 1 B at 1.73 Å", "Bader_charge_in_r²SCAN_e": 1.61, "against": "the line of B_Be(+1) in the same crystal", "shift_eV": {"r²SCAN": -3.34, "HSE06": -3.29, "PBEsol": -3.16}, "agreement_between_methods": "The three methods agree on the sign. They span 0.18 eV, or 6% of their mean size.", "parts_in_r²SCAN_eV": {"initial_state": -2.9, "screening": -0.44}, "alignment_and_images_included_in_r²SCAN_eV": -0.49, "reference_sites_in_r²SCAN": [{"neighbours": "4 O at 1.51 Å", "Bader_charge_e": 2.37}]}, {"line": "O 1s", "atom": "O3", "which": "the O whose bonds the defect changes most, or one of several such, which is on or near a site of its own, 1.4 Å from the nearest part of the defect", "neighbours_in_r²SCAN": "1 B at 1.40 Å and 2 Be at 1.57 to 1.58 Å", "Bader_charge_in_r²SCAN_e": -1.66, "against": "the line of O in the perfect crystal", "shift_eV": {"r²SCAN": -0.69, "HSE06": -0.71, "PBEsol": -0.66}, "agreement_between_methods": "The three methods agree on the sign. They span 0.05 eV, or 7% of their mean size.", "parts_in_r²SCAN_eV": {"initial_state": -0.68, "screening": -0.01}, "alignment_and_images_included_in_r²SCAN_eV": 0.02, "reference_sites_in_r²SCAN": [{"neighbours": "4 Be at 1.64 to 1.65 Å", "Bader_charge_e": -1.72}]}], "structure_in_r²SCAN": {"shape": "One B lies 0.39 Å from a 4-fold site of Be, with 3 O at 1.51 to 1.69 Å and 1 B at 1.73 Å. One B lies 0.89 Å from a 4-fold site of Be, with 3 O at 1.40 to 1.64 Å and 1 B at 1.73 Å. Those two atoms are 1.73 Å apart.", "largest_force_eV_per_Å": 0.03, "triplet_above_the_closed_shell_at_this_structure_and_k_point_eV": 5.17, "nearest_and_most_shifted_atoms": {"columns": "atom, x, y and z (Å from the defect's middle), Bader charge (e), and initial-state shift (eV; B 1s, Be 1s and O 1s) from its own site in the perfect crystal, or for one of the defect's own atoms from its reference", "rows": ["B1 -0.349 -0.786 0.075 +1.52 -2.35", "B2 0.350 0.787 -0.074 +1.61 -2.90", "O3 -0.650 1.361 -0.873 -1.66 -0.68", "O4 0.680 -1.659 -0.600 -1.69 +0.85", "O5 -0.637 -0.891 1.556 -1.69 +0.88", "O6 1.849 0.747 -0.669 -1.68 +0.64", "O7 0.611 1.467 1.390 -1.68 +0.59", "O8 -1.787 -1.375 -0.584 -1.67 +0.75", "Be9 2.039 -0.802 -0.117 +1.72 +0.37", "Be10 -0.702 0.783 2.058 +1.72 +0.44", "Be11 0.738 -1.597 2.116 +1.72 +0.19", "Be12 -0.657 0.970 -2.397 +1.72 -0.33", "Be13 -2.017 1.741 -0.183 +1.72 -0.26", "Be14 0.700 -3.185 -0.102 +1.72 -0.07", "Be15 2.008 0.786 2.021 +1.72 +0.26", "Be16 0.674 -1.508 -2.341 +1.72 +0.41", "O17 0.702 3.416 -0.750 -1.68 -1.90", "Be18 -0.643 3.972 -0.196 +1.72 -0.64", "Be19 2.006 3.972 -0.173 +1.72 -0.79"]}, "references": {"B_Be(+1)": "One B lies on a 4-fold site of Be, with 4 O at 1.51 Å."}, "primitive_cell_Å": ["2.6907 0.0000 0.0000", "-1.3454 2.3303 0.0000", "0.0000 0.0000 4.3706"], "supercell_matrix": [[-3, -5, 1], [-5, -3, -1], [4, 1, -2]], "nearest_image_Å": 12.5}, "run_times": ["r²SCAN relaxation in VASP, with core levels and a triplet's single point, 2 runs (224 atoms): 412 to 898 s each on 16 vCPUs (AMD EPYC).", "r²SCAN relaxation of the perfect cell in VASP, with core levels (224 atoms): 248 s on 16 vCPUs (AMD EPYC).", "r²SCAN single point in VASP, and its Bader charges in critic2, 3 runs (224 atoms): 286 to 473 s each on 16 vCPUs (AMD EPYC).", "r²SCAN single points without a core hole and with each, in VASP, from a semilocal warm-up, 3 runs (224 atoms): 407 to 807 s each on 16 vCPUs (AMD EPYC, Intel Xeon).", "HSE06 single point without a core hole, in VASP, from a semilocal warm-up, 3 runs (224 atoms): 749 to 1,494 s each on 16 vCPUs (AMD EPYC, Intel Xeon).", "HSE06 single point with a core hole, in VASP, from a semilocal warm-up, 5 runs (224 atoms): 620 to 1,175 s each on 16 vCPUs (AMD EPYC, Intel Xeon).", "PBEsol single points without a core hole and with each, in VASP, from a semilocal warm-up, 3 runs (224 atoms): 247 to 312 s each on 16 vCPUs (AMD EPYC).", "PBEsol single point without a core hole, in VASP, from a semilocal warm-up (224 atoms): 63 s on 16 vCPUs (AMD EPYC)."]}